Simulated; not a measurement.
{"material": "amorphous Mg₀.₅Sr₀.₅O₀.₆₁N₀.₂₆ on GaN", "family": "amorphous insulators on GaN and silicon carbide", "design": {"channel": "GaN", "host": "Mg", "guest": "Sr", "share": 0.5, "nitrogen": 0.3}, "what": "one periodic stack of amorphous Mg₀.₅Sr₀.₅O₀.₆₁N₀.₂₆ and GaN(0001), with two interfaces", "formula": "Ga120Mg34Sr34H18N140O47", "method": "Quenched from the melt with the learned potential PET-MAD, and partly relaxed in r²SCAN with the channel's inner planes held. The barriers use this stack's line-up, HSE06 edges for the channel, and dielectric-dependent PBE0 edges for the vibrating glass. The channel is two mirrored halves, whose backs are capped with hydrogen and face each other across a gap.", "check_against_measurements": {"summary": "Barriers for holes were compared with 18 photoemission values from three groups, mostly of simple oxides on GaN. A change of insulator within one group's values was 0.63 eV off, against 1.03 eV for predicting no change, but among the metal oxides alone it was hardly better than predicting no change. Barriers for electrons failed the same check (1.6 eV off, no better than no change), and oxynitrides, the interface's own dipole and the other properties are unchecked.", "properties": {"barrier for holes": {"bar": "missed, with an error in a change of 0.63 eV, where 0.5 was allowed and predicting no change gives 1.03", "least_change_taken_as_resolved": "0.65 eV"}}, "failed": {"barrier for electrons": "an error in a change of 1.63 eV, against a bar of 0.50 and 1.60 for predicting no change"}}, "caveats": ["By our own rule, a cell is partly crystallised if its cations' strongest Bragg peak is over half a perfect crystal's. Glassy ones have 0.15 to 0.4 of it, and some lie between.", "The hybrid's gaps of these glasses can miss those of real films by about 2 eV either way. Silica's is 9.9 eV against a measured 8.9 (Afanas'ev and Stesmans, 2000), and MgO's barriers on GaN are 2.3 eV for holes and 0.1 for electrons, against a measured 1.2 and 2.8 (Supardan and colleagues, 2019)."], "caution": "Some of these results are doubtful; see the notes after them.", "against_photoemission": "This very pair wasn't compared. In the check's MgO on GaN, the insulator's conduction edge over the channel's valence edge is 2.91 eV below one group's measured value, and the barrier for holes is 1.12 eV above one group's measured value. Nitrogen moves the valence edge, and this design may miss by another amount.", "quench_ps": 13.8, "partly_crystallised": false, "strongest_bragg_peak_of_the_cations": 0.178, "barriers_ev": {"electrons": null, "holes": null}, "r2scan_gap_at_one_k_point_ev": 0.194, "largest_force_left_ev_angstrom": 0.052, "structure_from_learned_potential": {"lattice_angstrom": [[9.567, 5.524, 0.0], [-9.567, 5.524, 0.0], [0.0, 0.0, 55.617]], "sites_fractional": [["Ga", 0.0146, 0.5205, 0.5045], ["Ga", 0.1497, 0.8098, 0.504], ["Ga", 0.9908, 0.9869, 0.5075], ["Ga", 0.1807, 0.3322, 0.5079], ["Ga", 0.3376, 0.6614, 0.5015], ["Ga", 0.3231, 0.1583, 0.497], ["Ga", 0.5226, 0.4995, 0.5045], ["Ga", 0.6758, 0.8579, 0.509], ["Ga", 0.4985, 0.0088, 0.5042], ["Ga", 0.6682, 0.3474, 0.5051], ["Ga", 0.8375, 0.6593, 0.5043], ["Ga", 0.8462, 0.1933, 0.5086], ["N", 0.1798, 0.6684, 0.4896], ["N", 0.3222, 0.9891, 0.4936], ["N", 0.1564, 0.1584, 0.493], ["N", 0.3486, 0.497, 0.4937], ["N", 0.5039, 0.8406, 0.4942], ["N", 0.493, 0.3235, 0.4912], ["N", 0.676, 0.682, 0.495], ["N", 0.839, 0.0167, 0.495], ["N", 0.668, 0.1764, 0.4944], ["N", 0.8393, 0.4983, 0.4915], ["N", 0.9959, 0.8295, 0.4919], ["N", 0.0184, 0.3486, 0.4949], ["Ga", 0.1672, 0.6662, 0.4561], ["Ga", 0.3319, 0.9959, 0.4572], ["Ga", 0.1618, 0.1656, 0.4576], ["Ga", 0.3345, 0.498, 0.4582], ["Ga", 0.5018, 0.8343, 0.4584], ["Ga", 0.501, 0.3339, 0.4564], ["Ga", 0.6688, 0.6709, 0.4588], ["Ga", 0.8339, 0.0025, 0.4596], ["Ga", 0.6686, 0.1688, 0.4588], ["Ga", 0.8346, 0.5001, 0.4572], ["Ga", 0.9993, 0.8336, 0.4576], ["Ga", 0.0024, 0.3355, 0.4593], ["N", 0.0, 0.5, 0.4463], ["N", 0.1667, 0.8333, 0.4463], ["N", 0.0, 0.0, 0.4463], ["N", 0.1667, 0.3333, 0.4463], ["N", 0.3333, 0.6667, 0.4463], ["N", 0.3333, 0.1667, 0.4463], ["N", 0.5, 0.5, 0.4463], ["N", 0.6667, 0.8333, 0.4463], ["N", 0.5, 0.0, 0.4463], ["N", 0.6667, 0.3333, 0.4463], ["N", 0.8333, 0.6667, 0.4463], ["N", 0.8333, 0.1667, 0.4463], ["Ga", 0.0, 0.5, 0.4111], ["Ga", 0.1667, 0.8333, 0.4111], ["Ga", 0.0, 0.0, 0.4111], ["Ga", 0.1667, 0.3333, 0.4111], ["Ga", 0.3333, 0.6667, 0.4111], ["Ga", 0.3333, 0.1667, 0.4111], ["Ga", 0.5, 0.5, 0.4111], ["Ga", 0.6667, 0.8333, 0.4111], ["Ga", 0.5, 0.0, 0.4111], ["Ga", 0.6667, 0.3333, 0.4111], ["Ga", 0.8333, 0.6667, 0.4111], ["Ga", 0.8333, 0.1667, 0.4111], ["N", 0.1667, 0.6667, 0.3996], ["N", 0.3333, 1.0, 0.3996], ["N", 0.1667, 0.1667, 0.3996], ["N", 0.3333, 0.5, 0.3996], ["N", 0.5, 0.8333, 0.3996], ["N", 0.5, 0.3333, 0.3996], ["N", 0.6667, 0.6667, 0.3996], ["N", 0.8333, 1.0, 0.3996], ["N", 0.6667, 0.1667, 0.3996], ["N", 0.8333, 0.5, 0.3996], ["N", 0.0, 0.8333, 0.3996], ["N", 1.0, 0.3333, 0.3996], ["Ga", 0.1667, 0.6667, 0.3644], ["Ga", 0.3333, 1.0, 0.3644], ["Ga", 0.1667, 0.1667, 0.3644], ["Ga", 0.3333, 0.5, 0.3644], ["Ga", 0.5, 0.8333, 0.3644], ["Ga", 0.5, 0.3333, 0.3644], ["Ga", 0.6667, 0.6667, 0.3644], ["Ga", 0.8333, 1.0, 0.3644], ["Ga", 0.6667, 0.1667, 0.3644], ["Ga", 0.8333, 0.5, 0.3644], ["Ga", 0.0, 0.8333, 0.3644], ["Ga", 1.0, 0.3333, 0.3644], ["N", 0.0, 0.5, 0.3529], ["N", 0.1667, 0.8333, 0.3529], ["N", 0.0, 0.0, 0.3529], ["N", 0.1667, 0.3333, 0.3529], ["N", 0.3333, 0.6667, 0.3529], ["N", 0.3333, 0.1667, 0.3529], ["N", 0.5, 0.5, 0.3529], ["N", 0.6667, 0.8333, 0.3529], ["N", 0.5, 0.0, 0.3529], ["N", 0.6667, 0.3333, 0.3529], ["N", 0.8333, 0.6667, 0.3529], ["N", 0.8333, 0.1667, 0.3529], ["Ga", 0.0, 0.5, 0.3177], ["Ga", 0.1667, 0.8333, 0.3177], ["Ga", 0.0, 0.0, 0.3177], ["Ga", 0.1667, 0.3333, 0.3177], ["Ga", 0.3333, 0.6667, 0.3177], ["Ga", 0.3333, 0.1667, 0.3177], ["Ga", 0.5, 0.5, 0.3177], ["Ga", 0.6667, 0.8333, 0.3177], ["Ga", 0.5, 0.0, 0.3177], ["Ga", 0.6667, 0.3333, 0.3177], ["Ga", 0.8333, 0.6667, 0.3177], ["Ga", 0.8333, 0.1667, 0.3177], ["N", 0.1667, 0.6667, 0.3062], ["N", 0.3333, 1.0, 0.3062], ["N", 0.1667, 0.1667, 0.3062], ["N", 0.3333, 0.5, 0.3062], ["N", 0.5, 0.8333, 0.3062], ["N", 0.5, 0.3333, 0.3062], ["N", 0.6667, 0.6667, 0.3062], ["N", 0.8333, 1.0, 0.3062], ["N", 0.6667, 0.1667, 0.3062], ["N", 0.8333, 0.5, 0.3062], ["N", 0.0, 0.8333, 0.3062], ["N", 1.0, 0.3333, 0.3062], ["H", 0.3333, 1.0, 0.2878], ["H", 0.1667, 0.1667, 0.2878], ["H", 0.3333, 0.5, 0.2878], ["H", 0.5, 0.8333, 0.2878], ["H", 0.6667, 0.6667, 0.2878], ["H", 0.6667, 0.1667, 0.2878], ["H", 0.8333, 0.5, 0.2878], ["H", 0.0, 0.8333, 0.2878], ["H", 1.0, 0.3333, 0.2878], ["Ga", 0.9972, 0.4988, 0.0022], ["Ga", 0.1806, 0.8259, 0.0022], ["Ga", 0.0193, 0.0054, 0.9978], ["Ga", 0.162, 0.3425, 0.998], ["Ga", 0.3365, 0.6884, 0.0024], ["Ga", 0.3508, 0.1721, 0.0012], ["Ga", 0.4901, 0.4983, 0.0002], ["Ga", 0.676, 0.8403, 0.9997], ["Ga", 0.4829, 0.99, 0.9983], ["Ga", 0.6368, 0.3096, 0.9989], ["Ga", 0.8392, 0.6618, 0.9982], ["Ga", 0.8227, 0.1618, 0.9979], ["N", 0.16, 0.6582, 0.0152], ["N", 0.3289, 0.001, 0.0138], ["N", 0.1786, 0.1799, 0.0098], ["N", 0.3287, 0.5096, 0.0105], ["N", 0.514, 0.8404, 0.0126], ["N", 0.4993, 0.3441, 0.014], ["N", 0.6702, 0.6663, 0.0091], ["N", 0.8468, 0.004, 0.0099], ["N", 0.6557, 0.1564, 0.0115], ["N", 0.8203, 0.4874, 0.0097], ["N", 0.0057, 0.8287, 0.0098], ["N", 0.9926, 0.3277, 0.0112], ["Ga", 0.1658, 0.6657, 0.0487], ["Ga", 0.3337, 0.0005, 0.0478], ["Ga", 0.1688, 0.169, 0.0457], ["Ga", 0.3321, 0.5007, 0.0462], ["Ga", 0.5028, 0.8355, 0.047], ["Ga", 0.5005, 0.3347, 0.0478], ["Ga", 0.6672, 0.6666, 0.0456], ["Ga", 0.8357, 0.0013, 0.0456], ["Ga", 0.6653, 0.1651, 0.0461], ["Ga", 0.8303, 0.4978, 0.0459], ["Ga", 0.0007, 0.8329, 0.0459], ["Ga", 0.999, 0.3318, 0.0463], ["N", 0.0, 0.5, 0.0582], ["N", 0.1667, 0.8333, 0.0582], ["N", 0.0, 0.0, 0.0582], ["N", 0.1667, 0.3333, 0.0582], ["N", 0.3333, 0.6667, 0.0582], ["N", 0.3333, 0.1667, 0.0582], ["N", 0.5, 0.5, 0.0582], ["N", 0.6667, 0.8333, 0.0582], ["N", 0.5, 0.0, 0.0582], ["N", 0.6667, 0.3333, 0.0582], ["N", 0.8333, 0.6667, 0.0582], ["N", 0.8333, 0.1667, 0.0582], ["Ga", 0.0, 0.5, 0.0934], ["Ga", 0.1667, 0.8333, 0.0934], ["Ga", 0.0, 0.0, 0.0934], ["Ga", 0.1667, 0.3333, 0.0934], ["Ga", 0.3333, 0.6667, 0.0934], ["Ga", 0.3333, 0.1667, 0.0934], ["Ga", 0.5, 0.5, 0.0934], ["Ga", 0.6667, 0.8333, 0.0934], ["Ga", 0.5, 0.0, 0.0934], ["Ga", 0.6667, 0.3333, 0.0934], ["Ga", 0.8333, 0.6667, 0.0934], ["Ga", 0.8333, 0.1667, 0.0934], ["N", 0.1667, 0.6667, 0.1049], ["N", 0.3333, 1.0, 0.1049], ["N", 0.1667, 0.1667, 0.1049], ["N", 0.3333, 0.5, 0.1049], ["N", 0.5, 0.8333, 0.1049], ["N", 0.5, 0.3333, 0.1049], ["N", 0.6667, 0.6667, 0.1049], ["N", 0.8333, 1.0, 0.1049], ["N", 0.6667, 0.1667, 0.1049], ["N", 0.8333, 0.5, 0.1049], ["N", 0.0, 0.8333, 0.1049], ["N", 1.0, 0.3333, 0.1049], ["Ga", 0.1667, 0.6667, 0.1401], ["Ga", 0.3333, 1.0, 0.1401], ["Ga", 0.1667, 0.1667, 0.1401], ["Ga", 0.3333, 0.5, 0.1401], ["Ga", 0.5, 0.8333, 0.1401], ["Ga", 0.5, 0.3333, 0.1401], ["Ga", 0.6667, 0.6667, 0.1401], ["Ga", 0.8333, 1.0, 0.1401], ["Ga", 0.6667, 0.1667, 0.1401], ["Ga", 0.8333, 0.5, 0.1401], ["Ga", 0.0, 0.8333, 0.1401], ["Ga", 1.0, 0.3333, 0.1401], ["N", 0.0, 0.5, 0.1516], ["N", 0.1667, 0.8333, 0.1516], ["N", 0.0, 0.0, 0.1516], ["N", 0.1667, 0.3333, 0.1516], ["N", 0.3333, 0.6667, 0.1516], ["N", 0.3333, 0.1667, 0.1516], ["N", 0.5, 0.5, 0.1516], ["N", 0.6667, 0.8333, 0.1516], ["N", 0.5, 0.0, 0.1516], ["N", 0.6667, 0.3333, 0.1516], ["N", 0.8333, 0.6667, 0.1516], ["N", 0.8333, 0.1667, 0.1516], ["Ga", 0.0, 0.5, 0.1868], ["Ga", 0.1667, 0.8333, 0.1868], ["Ga", 0.0, 0.0, 0.1868], ["Ga", 0.1667, 0.3333, 0.1868], ["Ga", 0.3333, 0.6667, 0.1868], ["Ga", 0.3333, 0.1667, 0.1868], ["Ga", 0.5, 0.5, 0.1868], ["Ga", 0.6667, 0.8333, 0.1868], ["Ga", 0.5, 0.0, 0.1868], ["Ga", 0.6667, 0.3333, 0.1868], ["Ga", 0.8333, 0.6667, 0.1868], ["Ga", 0.8333, 0.1667, 0.1868], ["N", 0.1667, 0.6667, 0.1983], ["N", 0.3333, 1.0, 0.1983], ["N", 0.1667, 0.1667, 0.1983], ["N", 0.3333, 0.5, 0.1983], ["N", 0.5, 0.8333, 0.1983], ["N", 0.5, 0.3333, 0.1983], ["N", 0.6667, 0.6667, 0.1983], ["N", 0.8333, 1.0, 0.1983], ["N", 0.6667, 0.1667, 0.1983], ["N", 0.8333, 0.5, 0.1983], ["N", 0.0, 0.8333, 0.1983], ["N", 1.0, 0.3333, 0.1983], ["H", 0.3333, 1.0, 0.2166], ["H", 0.1667, 0.1667, 0.2166], ["H", 0.3333, 0.5, 0.2166], ["H", 0.5, 0.8333, 0.2166], ["H", 0.6667, 0.6667, 0.2166], ["H", 0.6667, 0.1667, 0.2166], ["H", 0.8333, 0.5, 0.2166], ["H", 0.0, 0.8333, 0.2166], ["H", 1.0, 0.3333, 0.2166], ["Mg", 0.76, 0.0009, 0.9478], ["Mg", 0.4016, 0.9939, 0.5709], ["O", 0.8861, 0.413, 0.9301], ["Sr", 0.8564, 0.4847, 0.5568], ["Sr", 0.6579, 0.0957, 0.7342], ["Sr", 0.9541, 0.875, 0.9343], ["Mg", 0.3454, 0.0778, 0.826], ["Mg", 0.9675, 0.3455, 0.9551], ["O", 0.0074, 0.2602, 0.7443], ["Mg", 0.1559, 0.2626, 0.8289], ["Mg", 0.2112, 0.3419, 0.737], ["O", 0.7412, 0.2645, 0.7002], ["Mg", 0.4295, 0.2989, 0.6392], ["Mg", 0.8561, 0.9781, 0.5623], ["Sr", 0.6225, 0.681, 0.7282], ["O", 0.8398, 0.1539, 0.6509], ["O", 0.8254, 0.9867, 0.9169], ["O", 0.8586, 0.8219, 0.6482], ["O", 0.5962, 0.075, 0.5852], ["O", 0.9588, 0.8951, 0.8852], ["N", 0.1459, 0.9367, 0.708], ["Sr", 0.8959, 0.7289, 0.6092], ["Mg", 0.7998, 0.298, 0.666], ["Mg", 0.2617, 0.1116, 0.604], ["Mg", 0.9948, 0.7359, 0.7169], ["Sr", 0.0247, 0.9475, 0.8418], ["O", 0.7931, 0.605, 0.7109], ["O", 0.2345, 0.5314, 0.6407], ["Mg", 0.6547, 0.6485, 0.9619], ["O", 0.8841, 0.8808, 0.7597], ["Sr", 0.8258, 0.1232, 0.8309], ["O", 0.509, 0.8177, 0.6395], ["Sr", 0.4438, 0.3025, 0.5573], ["N", 0.5439, 0.8022, 0.8001], ["Sr", 0.6777, 0.9413, 0.6734], ["N", 0.0441, 0.6739, 0.5304], ["Sr", 0.2402, 0.3888, 0.6065], ["Sr", 0.2756, 0.9749, 0.9521], ["Mg", 0.2702, 0.8647, 0.6904], ["N", 0.4788, 0.1918, 0.9729], ["Mg", 0.1748, 0.6594, 0.5576], ["O", 0.0462, 0.702, 0.5808], ["O", 0.9849, 0.4502, 0.6722], ["O", 0.0062, 0.1507, 0.5802], ["O", 0.2241, 0.1465, 0.8153], ["Mg", 0.1517, 0.6168, 0.664], ["Mg", 0.7452, 0.9007, 0.7816], ["O", 0.7302, 0.5097, 0.5916], ["O", 0.5, 0.5075, 0.6342], ["Sr", 0.0445, 0.1177, 0.7812], ["O", 0.2492, 0.9365, 0.8506], ["Mg", 0.776, 0.8964, 0.8848], ["N", 0.3513, 0.5547, 0.7398], ["Sr", 0.7109, 0.5889, 0.6658], ["O", 0.4712, 0.9867, 0.6824], ["Mg", 0.6962, 0.3978, 0.7174], ["O", 0.1515, 0.363, 0.9638], ["O", 0.79, 0.848, 0.5906], ["Sr", 0.4919, 0.2818, 0.7588], ["O", 0.1458, 0.4869, 0.5755], ["O", 0.0501, 0.3007, 0.8065], ["Sr", 0.9915, 0.4373, 0.7158], ["O", 0.4491, 0.2808, 0.6031], ["O", 0.6855, 0.8316, 0.9656], ["Sr", 0.8313, 0.6173, 0.7647], ["Sr", 0.0936, 0.3023, 0.6622], ["O", 0.2163, 0.092, 0.9179], ["O", 0.4779, 0.4929, 0.9665], ["N", 0.2168, 0.3138, 0.541], ["Mg", 0.5445, 0.19, 0.6854], ["O", 0.0422, 0.1704, 0.8557], ["N", 0.7954, 0.1696, 0.9648], ["O", 0.8592, 0.9344, 0.8122], ["Mg", 0.5558, 0.4877, 0.6025], ["Sr", 0.4155, 0.561, 0.7825], ["N", 0.9771, 0.939, 0.5403], ["Sr", 0.6912, 0.6794, 0.5557], ["O", 0.434, 0.9932, 0.7596], ["Mg", 0.4621, 0.8263, 0.5447], ["Sr", 0.9176, 0.0452, 0.6202], ["Mg", 0.3108, 0.5072, 0.5554], ["N", 0.6644, 0.8989, 0.8575], ["Mg", 0.9483, 0.5917, 0.9452], ["Mg", 0.081, 0.8497, 0.5561], ["Sr", 0.1734, 0.8968, 0.8915], ["Mg", 0.6752, 0.0914, 0.5523], ["Mg", 0.4118, 0.913, 0.6501], ["Sr", 0.9155, 0.3366, 0.7746], ["Sr", 0.0534, 0.1466, 0.8969], ["Sr", 0.6649, 0.2448, 0.9404], ["N", 0.2034, 0.8111, 0.6508], ["O", 0.0334, 0.5342, 0.97], ["Sr", 0.1984, 0.6862, 0.6102], ["O", 0.712, 0.9251, 0.7156], ["N", 0.6512, 0.4725, 0.5302], ["N", 0.6093, 0.3033, 0.6535], ["N", 0.2165, 0.3146, 0.7002], ["Mg", 0.5452, 0.9889, 0.7879], ["Sr", 0.5686, 0.8427, 0.5974], ["O", 0.0882, 0.0184, 0.9668], ["Mg", 0.3209, 0.5529, 0.7032], ["O", 0.5058, 0.0673, 0.8167], ["Sr", 0.9519, 0.0343, 0.7242], ["O", 0.1131, 0.7575, 0.9301], ["O", 0.3159, 0.649, 0.5347], ["N", 0.1908, 0.1708, 0.6334], ["Sr", 0.2398, 0.6315, 0.948], ["Sr", 0.6671, 0.2746, 0.611], ["Mg", 0.2693, 0.1515, 0.714], ["N", 0.8508, 0.2584, 0.541], ["N", 0.0589, 0.674, 0.7467], ["Sr", 0.3058, 0.7446, 0.7411], ["Sr", 0.1861, 0.936, 0.7564], ["O", 0.7439, 0.3618, 0.7502], ["O", 0.8326, 0.657, 0.9628], ["O", 0.4842, 0.0135, 0.5378], ["O", 0.496, 0.5934, 0.6843], ["N", 0.6641, 0.8857, 0.5438], ["O", 0.5901, 0.5286, 0.7674], ["O", 0.3552, 0.7978, 0.5758], ["O", 0.226, 0.1743, 0.7495], ["Sr", 0.2932, 0.2698, 0.9511], ["Sr", 0.4404, 0.8662, 0.8404], ["Mg", 0.0302, 0.3024, 0.5584], ["Sr", 0.0966, 0.954, 0.6615], ["Mg", 0.674, 0.8115, 0.8269], ["N", 0.4839, 0.2787, 0.7122], ["Mg", 0.4235, 0.3936, 0.6938], ["Mg", 0.1288, 0.1171, 0.5561], ["O", 0.239, 0.6719, 0.6972], ["O", 0.7496, 0.0845, 0.7785], ["Mg", 0.4346, 0.6203, 0.6499], ["N", 0.2497, 0.0424, 0.5703], ["N", 0.3281, 0.8219, 0.9777], ["O", 0.4605, 0.5312, 0.5773]]}, "structure_after_r2scan": {"lattice_angstrom": [[9.567, 5.524, 0.0], [-9.567, 5.524, 0.0], [0.0, 0.0, 55.617]], "sites_fractional": [["Ga", 0.0124, 0.5192, 0.5045], ["Ga", 0.1482, 0.8085, 0.504], ["Ga", 0.9887, 0.9847, 0.5073], ["Ga", 0.1776, 0.3294, 0.5078], ["Ga", 0.3352, 0.6588, 0.5015], ["Ga", 0.3221, 0.1577, 0.4971], ["Ga", 0.5211, 0.4974, 0.5046], ["Ga", 0.6736, 0.856, 0.509], ["Ga", 0.4964, 0.0066, 0.5043], ["Ga", 0.6664, 0.346, 0.5051], ["Ga", 0.8367, 0.6599, 0.5045], ["Ga", 0.8428, 0.1911, 0.5084], ["N", 0.1781, 0.667, 0.4897], ["N", 0.3211, 0.9884, 0.4936], ["N", 0.1552, 0.1569, 0.4929], ["N", 0.3466, 0.4949, 0.4937], ["N", 0.5014, 0.8383, 0.4941], ["N", 0.4922, 0.3223, 0.491], ["N", 0.6745, 0.68, 0.495], ["N", 0.837, 0.0147, 0.4949], ["N", 0.6656, 0.1743, 0.4943], ["N", 0.8375, 0.4979, 0.4917], ["N", 0.9958, 0.8285, 0.4917], ["N", 0.0157, 0.3473, 0.4949], ["Ga", 0.1672, 0.6662, 0.4562], ["Ga", 0.3316, 0.9958, 0.4574], ["Ga", 0.1616, 0.1654, 0.4577], ["Ga", 0.3345, 0.4978, 0.4584], ["Ga", 0.5015, 0.8341, 0.4585], ["Ga", 0.5008, 0.3337, 0.4564], ["Ga", 0.6687, 0.6707, 0.4589], ["Ga", 0.8336, 0.0024, 0.4596], ["Ga", 0.6681, 0.1686, 0.4588], ["Ga", 0.8345, 0.5001, 0.4573], ["Ga", 0.9992, 0.8334, 0.4576], ["Ga", 0.0022, 0.3354, 0.4593], ["N", 0.0, 0.5, 0.4463], ["N", 0.1667, 0.8333, 0.4463], ["N", 0.0, 0.0, 0.4463], ["N", 0.1667, 0.3333, 0.4463], ["N", 0.3333, 0.6667, 0.4463], ["N", 0.3333, 0.1667, 0.4463], ["N", 0.5, 0.5, 0.4463], ["N", 0.6667, 0.8333, 0.4463], ["N", 0.5, 0.0, 0.4463], ["N", 0.6667, 0.3333, 0.4463], ["N", 0.8333, 0.6667, 0.4463], ["N", 0.8333, 0.1667, 0.4463], ["Ga", 0.0, 0.5, 0.4111], ["Ga", 0.1667, 0.8333, 0.4111], ["Ga", 0.0, 0.0, 0.4111], ["Ga", 0.1667, 0.3333, 0.4111], ["Ga", 0.3333, 0.6667, 0.4111], ["Ga", 0.3333, 0.1667, 0.4111], ["Ga", 0.5, 0.5, 0.4111], ["Ga", 0.6667, 0.8333, 0.4111], ["Ga", 0.5, 0.0, 0.4111], ["Ga", 0.6667, 0.3333, 0.4111], ["Ga", 0.8333, 0.6667, 0.4111], ["Ga", 0.8333, 0.1667, 0.4111], ["N", 0.1667, 0.6667, 0.3996], ["N", 0.3333, 1.0, 0.3996], ["N", 0.1667, 0.1667, 0.3996], ["N", 0.3333, 0.5, 0.3996], ["N", 0.5, 0.8333, 0.3996], ["N", 0.5, 0.3333, 0.3996], ["N", 0.6667, 0.6667, 0.3996], ["N", 0.8333, 1.0, 0.3996], ["N", 0.6667, 0.1667, 0.3996], ["N", 0.8333, 0.5, 0.3996], ["N", 0.0, 0.8333, 0.3996], ["N", 1.0, 0.3333, 0.3996], ["Ga", 0.1667, 0.6667, 0.3644], ["Ga", 0.3333, 1.0, 0.3644], ["Ga", 0.1667, 0.1667, 0.3644], ["Ga", 0.3333, 0.5, 0.3644], ["Ga", 0.5, 0.8333, 0.3644], ["Ga", 0.5, 0.3333, 0.3644], ["Ga", 0.6667, 0.6667, 0.3644], ["Ga", 0.8333, 1.0, 0.3644], ["Ga", 0.6667, 0.1667, 0.3644], ["Ga", 0.8333, 0.5, 0.3644], ["Ga", 0.0, 0.8333, 0.3644], ["Ga", 1.0, 0.3333, 0.3644], ["N", 0.0, 0.5, 0.3529], ["N", 0.1667, 0.8333, 0.3529], ["N", 0.0, 0.0, 0.3529], ["N", 0.1667, 0.3333, 0.3529], ["N", 0.3333, 0.6667, 0.3529], ["N", 0.3333, 0.1667, 0.3529], ["N", 0.5, 0.5, 0.3529], ["N", 0.6667, 0.8333, 0.3529], ["N", 0.5, 0.0, 0.3529], ["N", 0.6667, 0.3333, 0.3529], ["N", 0.8333, 0.6667, 0.3529], ["N", 0.8333, 0.1667, 0.3529], ["Ga", 0.0, 0.5, 0.3177], ["Ga", 0.1667, 0.8333, 0.3177], ["Ga", 0.0, 0.0, 0.3177], ["Ga", 0.1667, 0.3333, 0.3177], ["Ga", 0.3333, 0.6667, 0.3177], ["Ga", 0.3333, 0.1667, 0.3177], ["Ga", 0.5, 0.5, 0.3177], ["Ga", 0.6667, 0.8333, 0.3177], ["Ga", 0.5, 0.0, 0.3177], ["Ga", 0.6667, 0.3333, 0.3177], ["Ga", 0.8333, 0.6667, 0.3177], ["Ga", 0.8333, 0.1667, 0.3177], ["N", 0.1667, 0.6667, 0.3062], ["N", 0.3333, 1.0, 0.3062], ["N", 0.1667, 0.1667, 0.3062], ["N", 0.3333, 0.5, 0.3062], ["N", 0.5, 0.8333, 0.3062], ["N", 0.5, 0.3333, 0.3062], ["N", 0.6667, 0.6667, 0.3062], ["N", 0.8333, 1.0, 0.3062], ["N", 0.6667, 0.1667, 0.3062], ["N", 0.8333, 0.5, 0.3062], ["N", 0.0, 0.8333, 0.3062], ["N", 1.0, 0.3333, 0.3062], ["H", 0.3333, 1.0, 0.2878], ["H", 0.1667, 0.1667, 0.2878], ["H", 0.3333, 0.5, 0.2878], ["H", 0.5, 0.8333, 0.2878], ["H", 0.6667, 0.6667, 0.2878], ["H", 0.6667, 0.1667, 0.2878], ["H", 0.8333, 0.5, 0.2878], ["H", 0.0, 0.8333, 0.2878], ["H", 1.0, 0.3333, 0.2878], ["Ga", 0.9964, 0.4989, 0.0021], ["Ga", 0.179, 0.8253, 0.0021], ["Ga", 0.0177, 0.0052, 0.9978], ["Ga", 0.1603, 0.3422, 0.9979], ["Ga", 0.336, 0.6881, 0.002], ["Ga", 0.3504, 0.1717, 0.0009], ["Ga", 0.4872, 0.4956, 0.0003], ["Ga", 0.6748, 0.84, 1.0], ["Ga", 0.4816, 0.9882, 0.9983], ["Ga", 0.6357, 0.3088, 0.9987], ["Ga", 0.838, 0.661, 0.9984], ["Ga", 0.8206, 0.1619, 0.998], ["N", 0.1601, 0.6582, 0.015], ["N", 0.3283, 0.0002, 0.0136], ["N", 0.1781, 0.1796, 0.0095], ["N", 0.3275, 0.5092, 0.0104], ["N", 0.5126, 0.8397, 0.0127], ["N", 0.4986, 0.3428, 0.014], ["N", 0.6683, 0.6649, 0.009], ["N", 0.8456, 0.0039, 0.0099], ["N", 0.6537, 0.1557, 0.0115], ["N", 0.8197, 0.4874, 0.0097], ["N", 0.0049, 0.8287, 0.0097], ["N", 0.9917, 0.3278, 0.0111], ["Ga", 0.1659, 0.6657, 0.0487], ["Ga", 0.3337, 0.0005, 0.0478], ["Ga", 0.1688, 0.1692, 0.0456], ["Ga", 0.3317, 0.5008, 0.0462], ["Ga", 0.5025, 0.8354, 0.0471], ["Ga", 0.5005, 0.3346, 0.0478], ["Ga", 0.6669, 0.6663, 0.0458], ["Ga", 0.8356, 0.0015, 0.0457], ["Ga", 0.6649, 0.165, 0.0462], ["Ga", 0.8301, 0.4975, 0.0459], ["Ga", 0.0007, 0.8329, 0.0459], ["Ga", 0.9988, 0.3318, 0.0463], ["N", 0.0, 0.5, 0.0582], ["N", 0.1667, 0.8333, 0.0582], ["N", 0.0, 0.0, 0.0582], ["N", 0.1667, 0.3333, 0.0582], ["N", 0.3333, 0.6667, 0.0582], ["N", 0.3333, 0.1667, 0.0582], ["N", 0.5, 0.5, 0.0582], ["N", 0.6667, 0.8333, 0.0582], ["N", 0.5, 0.0, 0.0582], ["N", 0.6667, 0.3333, 0.0582], ["N", 0.8333, 0.6667, 0.0582], ["N", 0.8333, 0.1667, 0.0582], ["Ga", 0.0, 0.5, 0.0934], ["Ga", 0.1667, 0.8333, 0.0934], ["Ga", 0.0, 0.0, 0.0934], ["Ga", 0.1667, 0.3333, 0.0934], ["Ga", 0.3333, 0.6667, 0.0934], ["Ga", 0.3333, 0.1667, 0.0934], ["Ga", 0.5, 0.5, 0.0934], ["Ga", 0.6667, 0.8333, 0.0934], ["Ga", 0.5, 0.0, 0.0934], ["Ga", 0.6667, 0.3333, 0.0934], ["Ga", 0.8333, 0.6667, 0.0934], ["Ga", 0.8333, 0.1667, 0.0934], ["N", 0.1667, 0.6667, 0.1049], ["N", 0.3333, 1.0, 0.1049], ["N", 0.1667, 0.1667, 0.1049], ["N", 0.3333, 0.5, 0.1049], ["N", 0.5, 0.8333, 0.1049], ["N", 0.5, 0.3333, 0.1049], ["N", 0.6667, 0.6667, 0.1049], ["N", 0.8333, 1.0, 0.1049], ["N", 0.6667, 0.1667, 0.1049], ["N", 0.8333, 0.5, 0.1049], ["N", 0.0, 0.8333, 0.1049], ["N", 1.0, 0.3333, 0.1049], ["Ga", 0.1667, 0.6667, 0.1401], ["Ga", 0.3333, 1.0, 0.1401], ["Ga", 0.1667, 0.1667, 0.1401], ["Ga", 0.3333, 0.5, 0.1401], ["Ga", 0.5, 0.8333, 0.1401], ["Ga", 0.5, 0.3333, 0.1401], ["Ga", 0.6667, 0.6667, 0.1401], ["Ga", 0.8333, 1.0, 0.1401], ["Ga", 0.6667, 0.1667, 0.1401], ["Ga", 0.8333, 0.5, 0.1401], ["Ga", 0.0, 0.8333, 0.1401], ["Ga", 1.0, 0.3333, 0.1401], ["N", 0.0, 0.5, 0.1516], ["N", 0.1667, 0.8333, 0.1516], ["N", 0.0, 0.0, 0.1516], ["N", 0.1667, 0.3333, 0.1516], ["N", 0.3333, 0.6667, 0.1516], ["N", 0.3333, 0.1667, 0.1516], ["N", 0.5, 0.5, 0.1516], ["N", 0.6667, 0.8333, 0.1516], ["N", 0.5, 0.0, 0.1516], ["N", 0.6667, 0.3333, 0.1516], ["N", 0.8333, 0.6667, 0.1516], ["N", 0.8333, 0.1667, 0.1516], ["Ga", 0.0, 0.5, 0.1868], ["Ga", 0.1667, 0.8333, 0.1868], ["Ga", 0.0, 0.0, 0.1868], ["Ga", 0.1667, 0.3333, 0.1868], ["Ga", 0.3333, 0.6667, 0.1868], ["Ga", 0.3333, 0.1667, 0.1868], ["Ga", 0.5, 0.5, 0.1868], ["Ga", 0.6667, 0.8333, 0.1868], ["Ga", 0.5, 0.0, 0.1868], ["Ga", 0.6667, 0.3333, 0.1868], ["Ga", 0.8333, 0.6667, 0.1868], ["Ga", 0.8333, 0.1667, 0.1868], ["N", 0.1667, 0.6667, 0.1983], ["N", 0.3333, 1.0, 0.1983], ["N", 0.1667, 0.1667, 0.1983], ["N", 0.3333, 0.5, 0.1983], ["N", 0.5, 0.8333, 0.1983], ["N", 0.5, 0.3333, 0.1983], ["N", 0.6667, 0.6667, 0.1983], ["N", 0.8333, 1.0, 0.1983], ["N", 0.6667, 0.1667, 0.1983], ["N", 0.8333, 0.5, 0.1983], ["N", 0.0, 0.8333, 0.1983], ["N", 1.0, 0.3333, 0.1983], ["H", 0.3333, 1.0, 0.2166], ["H", 0.1667, 0.1667, 0.2166], ["H", 0.3333, 0.5, 0.2166], ["H", 0.5, 0.8333, 0.2166], ["H", 0.6667, 0.6667, 0.2166], ["H", 0.6667, 0.1667, 0.2166], ["H", 0.8333, 0.5, 0.2166], ["H", 0.0, 0.8333, 0.2166], ["H", 1.0, 0.3333, 0.2166], ["Mg", 0.7558, 0.0001, 0.9484], ["Mg", 0.3949, 0.988, 0.5713], ["O", 0.883, 0.412, 0.9296], ["Sr", 0.8508, 0.481, 0.5573], ["Sr", 0.6349, 0.0807, 0.735], ["Sr", 0.9451, 0.8712, 0.9348], ["Mg", 0.3225, 0.0615, 0.8264], ["Mg", 0.9636, 0.345, 0.9552], ["O", 0.9796, 0.2404, 0.7449], ["Mg", 0.1271, 0.2434, 0.8296], ["Mg", 0.1838, 0.323, 0.737], ["O", 0.7163, 0.2458, 0.7007], ["Mg", 0.4118, 0.2884, 0.6394], ["Mg", 0.8493, 0.9698, 0.5623], ["Sr", 0.5934, 0.6613, 0.7283], ["O", 0.8131, 0.1429, 0.6499], ["O", 0.8148, 0.9831, 0.9172], ["O", 0.8389, 0.8133, 0.648], ["O", 0.5893, 0.0677, 0.5854], ["O", 0.9433, 0.8854, 0.886], ["N", 0.1199, 0.9181, 0.7082], ["Sr", 0.8866, 0.7206, 0.6101], ["Mg", 0.7754, 0.286, 0.6665], ["Mg", 0.2488, 0.1014, 0.6042], ["Mg", 0.9692, 0.7165, 0.7168], ["Sr", 0.001, 0.9307, 0.8423], ["O", 0.7666, 0.5873, 0.7111], ["O", 0.2119, 0.5158, 0.6409], ["Mg", 0.6507, 0.6466, 0.9631], ["O", 0.857, 0.8628, 0.7604], ["Sr", 0.7942, 0.101, 0.8299], ["O", 0.4831, 0.803, 0.6397], ["Sr", 0.4382, 0.2964, 0.5578], ["N", 0.5176, 0.7834, 0.8009], ["Sr", 0.6527, 0.9332, 0.6737], ["N", 0.0419, 0.6714, 0.5303], ["Sr", 0.2287, 0.3781, 0.6069], ["Sr", 0.2714, 0.9734, 0.9519], ["Mg", 0.2451, 0.8485, 0.6906], ["N", 0.4766, 0.1923, 0.9726], ["Mg", 0.169, 0.6547, 0.5574], ["O", 0.0358, 0.6957, 0.5809], ["O", 0.9614, 0.4364, 0.6728], ["O", 0.9963, 0.1434, 0.5799], ["O", 0.1985, 0.1291, 0.8162], ["Mg", 0.1283, 0.6019, 0.6641], ["Mg", 0.7186, 0.8799, 0.7824], ["O", 0.7195, 0.5009, 0.592], ["O", 0.4794, 0.4966, 0.6342], ["Sr", 0.0173, 0.1014, 0.7813], ["O", 0.224, 0.9145, 0.8501], ["Mg", 0.7597, 0.8883, 0.8855], ["N", 0.3239, 0.5354, 0.7401], ["Sr", 0.6886, 0.5782, 0.6663], ["O", 0.4449, 0.9727, 0.6822], ["Mg", 0.67, 0.3797, 0.7178], ["O", 0.1491, 0.3639, 0.9636], ["O", 0.7807, 0.8397, 0.5907], ["Sr", 0.4638, 0.2618, 0.7592], ["O", 0.1353, 0.4803, 0.5752], ["O", 0.0205, 0.2816, 0.8075], ["Sr", 0.9671, 0.4204, 0.7165], ["O", 0.4357, 0.2727, 0.6032], ["O", 0.6832, 0.8306, 0.9659], ["Sr", 0.8046, 0.5995, 0.7646], ["Sr", 0.0692, 0.2881, 0.6624], ["O", 0.21, 0.0881, 0.9173], ["O", 0.4744, 0.4895, 0.9665], ["N", 0.2096, 0.3078, 0.5409], ["Mg", 0.5193, 0.1752, 0.6856], ["O", 0.0125, 0.1504, 0.8562], ["N", 0.7913, 0.17, 0.9648], ["O", 0.8313, 0.912, 0.8133], ["Mg", 0.5444, 0.48, 0.603], ["Sr", 0.3883, 0.5419, 0.7826], ["N", 0.971, 0.9328, 0.5399], ["Sr", 0.6809, 0.6715, 0.5563], ["O", 0.4097, 0.9767, 0.7603], ["Mg", 0.4569, 0.8216, 0.545], ["Sr", 0.9027, 0.0368, 0.6202], ["Mg", 0.3018, 0.5004, 0.5557], ["N", 0.6372, 0.8765, 0.8585], ["Mg", 0.9438, 0.5893, 0.9452], ["Mg", 0.0742, 0.8441, 0.5563], ["Sr", 0.1586, 0.8867, 0.8914], ["Mg", 0.6707, 0.0871, 0.5526], ["Mg", 0.3847, 0.8973, 0.6501], ["Sr", 0.8891, 0.3197, 0.7751], ["Sr", 0.0403, 0.1374, 0.8969], ["Sr", 0.6602, 0.2437, 0.9401], ["N", 0.1764, 0.7943, 0.6503], ["O", 0.0298, 0.5332, 0.9699], ["Sr", 0.1865, 0.675, 0.61], ["O", 0.6843, 0.9076, 0.7159], ["N", 0.6467, 0.4688, 0.5302], ["N", 0.5904, 0.294, 0.6541], ["N", 0.1896, 0.2964, 0.7002], ["Mg", 0.5199, 0.9718, 0.7886], ["Sr", 0.5587, 0.8339, 0.5983], ["O", 0.0837, 0.0171, 0.9666], ["Mg", 0.2944, 0.5336, 0.7035], ["O", 0.4854, 0.0523, 0.8178], ["Sr", 0.9248, 0.0148, 0.7247], ["O", 0.1071, 0.7555, 0.9302], ["O", 0.3114, 0.6441, 0.5347], ["N", 0.1743, 0.1606, 0.6331], ["Sr", 0.2364, 0.6312, 0.9478], ["Sr", 0.6531, 0.2637, 0.6119], ["Mg", 0.2428, 0.1332, 0.7145], ["N", 0.8444, 0.2554, 0.5405], ["N", 0.0329, 0.6545, 0.7465], ["Sr", 0.2813, 0.7282, 0.7412], ["Sr", 0.1573, 0.915, 0.7565], ["O", 0.7168, 0.3426, 0.7507], ["O", 0.8287, 0.6553, 0.9628], ["O", 0.4796, 0.0092, 0.5379], ["O", 0.4696, 0.5741, 0.6848], ["N", 0.6597, 0.8822, 0.5436], ["O", 0.5628, 0.5088, 0.7679], ["O", 0.3477, 0.7917, 0.5758], ["O", 0.1967, 0.1541, 0.7498], ["Sr", 0.288, 0.2668, 0.9511], ["Sr", 0.4116, 0.8437, 0.8401], ["Mg", 0.0221, 0.2961, 0.5582], ["Sr", 0.0772, 0.9442, 0.6617], ["Mg", 0.6457, 0.789, 0.8277], ["N", 0.4575, 0.2605, 0.7128], ["Mg", 0.3963, 0.3734, 0.6938], ["Mg", 0.1217, 0.1114, 0.5561], ["O", 0.2173, 0.6568, 0.6971], ["O", 0.7264, 0.0664, 0.7802], ["Mg", 0.4116, 0.6061, 0.6507], ["N", 0.2423, 0.0364, 0.5704], ["N", 0.3273, 0.8208, 0.9772], ["O", 0.4522, 0.5263, 0.5774]]}, "definitions": "The barrier for holes is the channel's valence edge less the insulator's, and that for electrons is the insulator's conduction edge less the channel's. By our own rule, the glass's valence edge passes over one filled level for every 20 anions, which in oxides usually puts it 0.2 to 0.7 eV under the highest, and with nitrogen can put it further. Its conduction edge passes over up to as many empty levels that are spread over fewer than ten atoms.", "notes_on_the_results": {"known_limit": "Against 12 measured cases on GaN and SiC, ten of this method's conduction edges were within about 0.8 eV, as often high as low. MgO's was about 3 eV too low, and that of an oxide of Al and Ti 1.5 eV too high. So a change in the barrier for electrons between insulators was no better than predicting none. ", "why_null": "On GaN, this method put the conduction edge about 3 eV too low for MgO, and 1.5 eV too high for an oxide of Al and Ti, so it gives no barrier for electrons for insulators like those. Most of this design's stacks have no gap, so charge can cross their interfaces and pin the line-up. The mean barriers are left null, as are those of each stack with no gap."}, "run_times": ["r²SCAN and HSE06 on the channel's crystal (4 atoms): 11 s on 16 vCPUs (Intel Xeon).", "melt, quench and vibrations of the glass with PET-MAD, 6 runs (116 atoms): 2,055 to 2,595 s each on 4 vCPUs (AMD EPYC).", "r²SCAN relaxation of the glass in the DFT code, 6 runs (116 atoms): 196 to 505 s each on 16 vCPUs (AMD EPYC, Intel Xeon).", "levels of the glass in the DFT code, once with HSE06 and twice with dielectric-dependent PBE0, 5 runs (116 atoms): 352 to 1,604 s each on 16 vCPUs (AMD EPYC, Intel Xeon).", "melt and quench of the insulator on the channel with PET-MAD, 10 runs (303 atoms): 872 to 2,038 s each on 16 vCPUs (AMD EPYC, Intel Xeon).", "r²SCAN relaxation of the stack in the DFT code, 10 runs (393 atoms): 488 to 1,512 s each on 16 vCPUs (AMD EPYC, Intel Xeon)."]}